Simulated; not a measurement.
{"formula": "Ca2As", "space_group": "Fm-3m", "property": "plasma frequency and Fermi velocity", "method": {"name": "r²SCAN+rVV10", "program": "The DFT code and BoltzTraP2 26.3.1", "known_error": "In our tests on 28 metals, its plasma frequencies missed the measured ones by 13% in the median and were mostly too high, most of all in the magnets Fe and FeSn, at 1.7 and 2.6 times the measured."}, "notes": ["BoltzTraP2 interpolated the bands from 104 irreducible k-points. The sums over the Fermi surface are at 300 K, without spin–orbit coupling. The plasma frequency is Drude's, unscreened. All electrons are taken to have one mean free path λ, which isn't calculated. Correlations that make electrons heavier are left out."], "values": {"plasma_frequency_eV": 3.45, "rms_fermi_velocity_1e5_m_per_s": 5.7, "resistivity_times_mean_free_path_1e-16_ohm_m2": 23.6}, "structure": {"cell": {"a": 6.948}, "sites": [["Ca", "8c", 0.25, 0.25, 0.25], ["As", "4a", 0, 0, 0]], "relaxed_in": "r²SCAN+rVV10", "starting_structure": "a calculated one from the Alexandria database"}, "ground_state": {"method": "r²SCAN+rVV10", "program": "dft", "energy_above_hull_meV_per_atom": 75, "magnetic_order": "none"}, "notes_on_the_results": {"notes": ["On their own k-mesh, these sums have 0.39 states per eV and atom at the Fermi level.", "The remaining notes are on the crystal's structure and ground state.", "Another structure of this formula, one from the Materials Project in space group I4/mmm, lies 28 meV per atom below the crystal."]}, "run_times": {"this_property": ["r²SCAN+rVV10 single point with band energies, 3 runs (3 atoms, 8×8×8 k-mesh): from 8 s (bands at 45 k-points) to 12 s (bands at 104 k-points) on 4 vCPUs (Intel Xeon), summing to 29 s.", "BoltzTraP2, band interpolation and Boltzmann transport, 2 runs (3 atoms, 1 band): 4 s (45 irreducible k-points) and 4 s (104 irreducible k-points) on 4 vCPUs (AMD EPYC).", "Together these used 2.5 vCPU-minutes."]}}